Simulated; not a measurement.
{"formula": "Ba4PdGa", "space_group": "C2/c", "property": "magnetic ground state among collinear orders", "method": {"name": "r²SCAN", "program": "dft", "known_error": "On metals with no moment on V to Ni or in an f shell in our tests, it told rightly whether a magnet has a net moment or is an antiferromagnet in 4 of 7, gave moments to 7 of 18 that have no magnetic order, and made weak magnets' moments several times too large. Its competing phases and elements may have used any of our builds. Put on one zero, their energies agreed within 0.13 meV per atom in nine of ten, but about one magnetic run in fifty ended in another state."}, "notes": ["The moments are spins alone, and a site's is that within a sphere whose radius is about 0.4 of its atom's shortest bond.", "A label such as Ba1 counts that element's sites, in the structure's order.", "The polarisation is averaged over about 0.1 eV."], "caution": "Some of these results are doubtful; see the notes after them.", "values": {"magnetic_order": "ferromagnetic", "kind_of_order_is_decided_in_this_method": false, "net_moment_μB_per_formula_unit": 0.75, "magnetisation_T": 0.035, "site_moments_μB": {"Ba1": 0.05, "Ba2": 0.03}, "spin_polarisation_at_fermi_level_percent": 33, "list_of_orders": [{"order": "parallel spins", "energy_meV_per_magnetic_atom": 0}, {"order": "no moments", "energy_meV_per_magnetic_atom": 14.6}]}, "structure": {"cell": {"a": 10.426, "b": 15.15, "c": 7.613, "beta": 123.74}, "sites": [["Ba", "8f", 0.1225, 0.1781, 0.0909], ["Ba", "8f", 0.2055, 0.4428, 0.2724], ["Pd", "4e", 0, 0.0007, 0.25], ["Ga", "4e", 0, 0.6354, 0.25]], "relaxed_in": "r²SCAN", "starting_structure": "a calculated one from the Alexandria database"}, "ground_state": {"method": "r²SCAN", "program": "dft", "energy_above_hull_meV_per_atom": 54}, "notes_on_the_results": {"notes": ["A rougher run with slight opposed spins ended close enough in energy to parallel spins that those may not be the lowest, so the kind of order isn't decided.", "By their coarse meshes of k-points, the list's energies can be several meV off.", "DFT often gives a metal weak moments that the real one lacks, so this one's may not be real.", "This is the lowest state found from seven collinear starts. The list's distances and energies, per Ba, are from rougher runs with fewer k-points, on the structure relaxed from parallel spins. With the two compared states relaxed and with the full k-points, the best other state lies 12.9 meV per Ba higher. Most of the moment lies outside the spheres of the atoms that count as magnetic, so these energies aren't couplings between those atoms' spins. One rougher run, whose opposed spins are slight within the atomic spheres, ended 5.3 meV per Ba above parallel spins, and isn't counted among the other states. So parallel spins may lead by less or not at all."]}}